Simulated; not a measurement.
{"formula": "MgFe2O4", "space_group": "Imma", "property": "surface energy and band edges", "of": {"face": "(0 1 1)", "termination": "half a plane of Mg, with Fe at 0.63 Å beneath it as cut"}, "method": {"name": "r²SCAN+U (U = 2.5 eV on Fe) on a slab, with HSE06 for the band edges that are marked so", "program": "dft", "known_error": "Magnets with a gap are untested, and on ten faces of other crystals ionisation energies were on average 0.8 eV too low in r²SCAN and 0.4 eV off in HSE06, and up to 1.7 and 1.1 too low. No slab in those tests had a U."}, "notes": ["The slab was started in the crystal's magnetic order, and no other was tried at the face.", "The band edges are the crystal's own, and leave out the face's states in the gap.", "The moments are sizes, for each element's outermost atoms, however deep those lie. Each is within a sphere whose radius is about 0.4 of its atom's shortest bond, so a change in that bond at the face changes the value by that alone.", "The cut leaves half of one plane on each side, and a face that ends in a whole plane can have very different values.", "The cut breaks 9.9 Mg–O (2.06 to 2.08 Å) and 6.6 Fe–O (1.91 Å) bonds per nm², for the two new faces together.", "With a U, the d or f electrons at a face may have several states, and no other was sought.", "The slab is bare and stoichiometric. A learned potential (PET-OMat) chose its cut and starting positions, from which r²SCAN+U relaxed it, with its middle held. A reconstruction may have been missed.", "The remaining notes are on the crystal's structure and ground state.", "In our tests on oxides, the gap in r²SCAN with a U missed measured ones by 0.5 eV on average, and was about as often too wide as too narrow.", "r²SCAN+U can choose the wrong magnetic order, or give one to a crystal that really has none."], "values": {"surface_energy_J_per_m2": 1.89, "ionisation_energy_eV": 4.25, "electron_affinity_eV": 2.42, "ionisation_energy_hse06_eV": 4.91, "electron_affinity_hse06_eV": 2.19, "gap_at_face_eV": 1.29, "filled_surface_states_above_valence_top_eV": 0.35, "empty_surface_states_below_conduction_bottom_eV": 0.19, "tensile_surface_stress_averaged_over_directions_N_per_m": -2.3, "outer_atoms_move_out_from_slab_middle_A": {"Mg": -0.14}, "moment_within_spheres_of_topmost_atoms_μB": {"Fe": 3.58}, "their_moment_within_spheres_in_the_crystal_μB": {"Fe": 3.78}}, "structure": {"cell": {"a": 5.928, "b": 5.93, "c": 8.367}, "sites": [["Mg", "4a", 0, 0, 0], ["Fe", "4c", 0.25, 0.25, 0.25], ["Fe", "4e", 0, 0.25, 0.6194], ["O", "8h", 0, 0.0133, 0.2483], ["O", "8i", 0.2406, 0.25, 0.0117]], "relaxed_in": "r²SCAN+U (U = 2.5 eV on Fe)", "starting_structure": "a calculated one from the Materials Project", "slab": {"atoms": 140, "thickness_A": 24.2, "surface_cell": {"a": 5.92, "b": 10.26, "gamma": 89.9}}}, "ground_state": {"method": "r²SCAN+U", "program": "dft", "energy_above_hull_meV_per_atom": 0, "magnetic_order": "ferrimagnetic"}, "run_times": {"this_property": ["The learned potential PET-OMat, first guess at the structure, which DFT may not use (14 atoms): 9 s on 4 vCPUs (AMD EPYC).", "The learned potential PET-OMat, screening and relaxations of candidate slabs, 3 runs (at most 96 atoms): from 2.2 min (1 face) to 5.3 min (12 faces) on 16 vCPUs, summing to 12 min.", "r²SCAN+U single point, 26 runs (spin-polarised): from 19 s (28 atoms, 40 k-points) to 51 min (70 atoms, 100 k-points, cell with vacuum) on 16 vCPUs (Intel Xeon), summing to 2.3 h.", "r²SCAN+U single point, 4 runs (14 atoms, spin-polarised): from 23 s (80 k-points) to 54 s (225 k-points) on 4 vCPUs (Intel Xeon), summing to 2.3 min.", "r²SCAN+U relaxation in a fixed cell, 11 runs (spin-polarised, cell with vacuum): from 36 s (42 atoms, 9 k-points, 5 steps) to 14 min (140 atoms, 9 k-points, 6 steps) on 16 vCPUs (Intel Xeon), summing to 44 min.", "r²SCAN+U single point with band energies, 5 runs (spin-polarised, cell with vacuum): from 6.5 min (70 atoms, 16 k-points, bands at 28 k-points) to 19 min (140 atoms, 16 k-points, bands at 16 k-points) on 16 vCPUs (Intel Xeon), summing to 54 min.", "r²SCAN+U single point with band energies (14 atoms, 48 k-points, bands at 1 k-point, spin-polarised): 14 s on 4 vCPUs (Intel Xeon).", "HSE06 single point, 6 runs (spin-polarised): from 19 s (14 atoms, 48 k-points) to 16 min (84 atoms, 6 k-points, cell with vacuum) on 16 vCPUs (Intel Xeon), summing to 46 min.", "Together these used 79 vCPU-hours.", "These runs were for 6 cuts of its faces together."]}}